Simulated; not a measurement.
{"formula": "Sc3Au3Sb4", "space_group": "I-43d", "property": "Mössbauer parameters", "of": {"nucleus": "197Au"}, "method": {"name": "r²SCAN", "program": "dft", "known_error": "Those of linear gold(I) were 11 to 38% too small, and those of square-planar gold(III) up to 1.9 mm/s off, most of all where the measured one is near zero."}, "notes": ["Spin–orbit coupling is left out, which can move the gradients at and beside Au and Sb. In our tests it moved some heavy elements' by next to nothing, and Bi's in Bi₂Se₃ by over half.", "The line was fitted to shifts from −1.47 to +2.45 mm/s, so one outside that range may be further off."], "caution": "The crystal's structure or ground state is in some doubt; see the notes after the results.", "values": {"sites": {"Au": {"isomer_shift_mm_per_s": null, "quadrupole_splitting_mm_per_s": 0.22, "Vzz_1e21_V_per_m2": 2.08, "asymmetry": 0, "Vzz_axis": "along ⟨100⟩"}}}, "structure": {"cell": {"a": 9.635}, "sites": [["Sc", "12a", 0.375, 0, 0.25], ["Au", "12b", 0.875, 0, 0.25], ["Sb", "16c", 0.0914, 0.0914, 0.0914]], "relaxed_in": "r²SCAN", "starting_structure": "a calculated one from the Alexandria database"}, "ground_state": {"method": "r²SCAN", "program": "dft", "energy_above_hull_meV_per_atom": 47, "magnetic_order": "none"}, "notes_on_the_results": {"notes": ["The parameters are for atoms at rest. Velocities are for the γ ray of 77.3 keV. The splitting has the sign of eQVzz, for the ground level's tabulated quadrupole moment Q of +547 mb (Stone, IAEA, INDC(NDS)-0833, 2021).", "At Au the isomer shift comes out as +3.57 mm/s.", "By Löwdin's projections in the DFT code, Au's d orbitals hold 9.59 electrons, and dxy + dx²−y² − (dxz + dyz)/2 − dz² is +0.05, with z along the axis of Vzz. These counts move charge from anions to cations, so they compare only between sites with like neighbours, and to about 0.03 electron. A positive imbalance makes Vzz more positive, but uneven p orbitals, which aren't counted, often outweigh it.", "The isomer shift is against a source in Pt, from the density at the nucleus by a straight line that is fitted to the measured shifts of 12 sites. It misses those by nearly a fifth of their range, so the shift isn't given as a value.", "The remaining notes are on the crystal's structure and ground state.", "Without spin–orbit coupling, a narrow gap in r²SCAN of a compound of Sb, Te, Hg or Tl can be too wide as well as too narrow."]}, "run_times": {"this_property": ["r²SCAN single point with electric field gradients (20 atoms, 5×5×5 k-mesh): 60 s on 4 vCPUs (Intel Xeon).", "r²SCAN single point (20 atoms, 5×5×5 k-mesh): 58 s on 4 vCPUs (Intel Xeon).", "Together these used 7.9 vCPU-minutes."]}}